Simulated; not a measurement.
{"formula": "Ag4SiO4", "space_group": "P4_2/n", "property": "band gap", "method": {"name": "HSE06, without phonons or spin–orbit coupling, but for the values that name the coupling", "program": "dft", "known_error": "In our tests on 80 compounds of Cu or Ag, HSE06 missed the measured gap by 0.35 eV on average, and was usually too narrow."}, "structure": {"origin_choice": 2, "cell": {"a": 7.413, "c": 4.761}, "sites": [["Ag", "8g", 0.0733, 0.6389, 0.2081], ["Si", "2a", 0.25, 0.25, 0.25], ["O", "8g", 0.0793, 0.1872, 0.0549]], "relaxed_in": "r²SCAN", "starting_structure": "a measured one from the Crystallography Open Database"}, "values": {"band_gap_eV": 1.85, "gap_type": "indirect", "valence_top_at": "Z", "conduction_bottom_at": "Γ", "least_direct_gap_eV": 2.41, "least_direct_gap_at": "Γ", "band_gap_with_spin_orbit_eV": 1.85}, "ground_state": {"method": "r²SCAN", "program": "dft", "energy_above_hull_meV_per_atom": 0, "band_gap_eV": 0.97, "magnetic_order": "none"}, "notes_on_the_results": {"notes": ["Spin–orbit coupling doesn't change the gap in r²SCAN on this structure, and so is taken not to change HSE06's."]}, "run_times": {"this_property": ["HSE06 single point with band energies (18 atoms, 54 k-points, bands at 2 k-points): 2.0 min on 16 vCPUs (Intel Xeon).", "r²SCAN+SOC single point with band energies (18 atoms, 54 k-points, with a search for the band edges): 4.3 min on 16 vCPUs (Intel Xeon).", "Together these used 1.7 vCPU-hours.", "Of these, the runs added for a study of the band edges with spin–orbit coupling used 69 vCPU-minutes."]}}